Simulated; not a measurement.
{"formula": "InSe", "space_group": "P6_3/mmc", "property": "point defect", "of": {"defect": "F on Se's site"}, "method": {"name": "r²SCAN+rVV10 supercell at one k-point, searched from several starting structures in PBEsol, corrected for its size, and set against HSE06's band edges", "program": "VASP 6.6.1, with our DFT code for the band edges and the permittivity, and pydefect 0.10.1 for the correction", "known_error": "Twenty donors' levels were 0.15 eV from measured ones on average, but the seven deeper than 0.1 eV were 0.4 off and the worst 1.4; formation energies were 0.5 eV off for Schottky and Frenkel pairs, nearly all in halides, and a like calculation of neutral oxygen vacancies was 0.8 eV off."}, "notes": ["Charges from +1 to −1 were calculated, in a supercell of 56 atoms whose images lie 10.6 Å apart. There, at one mean-value k-point, away from Γ, VASP relaxed nine defect structures with PBEsol, and then, with r²SCAN+rVV10, the best at each charge that the defect held. A relaxation stops, often at its first step in the second functional, once it is predicted to gain under 4 meV more in the first or 8 meV in the second, and that gain is counted. One that runs out of steps may have up to 50 meV left. The size correction (after Kumagai and Oba) uses a static permittivity of 7.4 to 10.5 by axis.", "F₂ is taken as no richer than at 1000 K and 1 bar, and all else is at 0 K.", "Only the nearest neighbours are listed, so longer bonds may be left out."], "caution": "The crystal's structure or ground state is in some doubt; see the notes after the results.", "structure": {"cell": {"a": 4.017, "c": 16.931}, "sites": [["In", "4f", "1/3", "2/3", 0.1677], ["Se", "4f", "1/3", "2/3", 0.5928]], "relaxed_in": "r²SCAN+rVV10", "starting_structure": "a calculated one from the Materials Project"}, "values": {"host_band_gap_eV": 1.2, "stable_charges": [1, -1], "further_charges_may_be_stable": true, "transition_levels": [{"charges": "+1/-1", "above_valence_band_eV": 0.84, "below_conduction_band_eV": 0.36}], "formation_energy_with_fermi_level_at_valence_band_top_eV": {"+1": 0.47, "0": 1.36, "-1": 2.16}, "formation_energy_with_fermi_level_in_mid_gap_eV": 1.07, "growth_for_these_energies": {"favours_the_defect": "most", "chemical_potentials_from_elements_at_0_K_eV": {"F": -3.78, "Se": -1.31}, "in_equilibrium_with": ["elemental In", "solid InF₂ from Alexandria"]}, "capture_of_a_carrier": {"charge_before": -1, "captures": "hole", "zero_phonon_line_eV": 0.79, "relaxation_energy_eV": 0.36, "mean_phonon_energy_meV": 16, "huang_rhys_factor": 23.5, "classical_barrier_to_nonradiative_capture_eV": 0.13, "emission_peak_if_radiative_eV": 0.43, "emission_width_at_300_K_eV": 0.33}}, "ground_state": {"method": "r²SCAN+rVV10", "program": "our DFT code", "energy_above_hull_meV_per_atom": 0, "magnetic_order": "none"}, "notes_on_the_results": {"notes": ["Aligned by the mean electrostatic potential, HSE06's valence-band top lies 0.18 eV below r²SCAN+rVV10's, and its conduction-band bottom 0.17 eV above r²SCAN+rVV10's, whose gap is 0.84 eV with the supercell's settings. Unless it is said below, a deep level stays put while those edges move, so its depth changes by that edge's shift.", "The level (+1/−1) takes more than one electron at once, but there the charge 0 lies 0.05 eV higher, so near that a negative U isn't shown.", "At a charge of +1, it has 3 In at 2.35 Å, where Se had 3 In at 2.64 Å, and lies 0.9 Å off the site. At a charge of −1, it has 2 In at 2.13 to 2.25 Å, where Se had 3 In at 2.64 Å, and lies 1.0 Å off the site.", "At a charge of −1 the defect can capture a hole from the valence-band top, which frees 0.79 eV. The atoms then move, by 8.0 amu^½ Å in mass-weighted distance, and give 0.36 eV to phonons, so the emission peaks at 0.43 eV. Of that relaxation, 0.06 eV is the correction for the cell's size, mostly for the ions' polarisation beyond it. The motion and its forces are only those within the cell. By the forces that set off that motion, the phonons' mean energy is 16 meV, and so the Huang–Rhys factor is 23. That makes the band 0.18 eV wide at half its height in the cold, and 0.33 eV at 300 K. The two states' parabolas cross 0.13 eV up, which is the classical barrier to capture without light. Any error in HSE06's gap passes into these energies. This capture is at the level (0/−1), 0.79 eV above the valence-band top and 0.41 eV below the conduction-band bottom. That isn't among the levels above, since the state at a charge of 0 misses being stable by 0.05 eV where it comes nearest. In that state, with one unpaired electron and 46% of the atoms' spin on two In, it has 3 In at 2.20 to 2.67 Å, where Se had 3 In at 2.64 Å, and lies 0.7 Å off the site. Stiff modes rule the phonons' mean energy, so the Huang–Rhys factor is a lower bound. In our tests in GaN, this method's emission peaks were 0.15 to 0.9 eV too low.", "The remaining notes are on the crystal's structure and ground state.", "At its size, the gap in r²SCAN+rVV10 is typically 20 to 40% too narrow, by our tests, and can be under half the real one."]}, "run_times": {"this_property": ["Our DFT code, r²SCAN single point, 2 runs (8 atoms): 5 s (72 k-points) and 9 s (243 k-points) on 4 vCPUs (Intel Xeon 6975P-C).", "Our DFT code, r²SCAN single point with band energies, 3 runs (8 atoms): from 6 s (98 k-points, bands at 4 k-points) to 9 s (128 k-points, bands at 78 k-points) on 4 vCPUs, summing to 23 s.", "Our DFT code, HSE06 single point (8 atoms, 98 k-points): 26 s on 16 vCPUs (AMD EPYC).", "Our DFT code, r²SCAN DFPT Γ-point phonons, permittivity and Born charges with their ground state (8 atoms, 128 k-points, 128-point k-mesh for the density and further k-points of its own for the field's response): 24 s on 16 vCPUs (AMD EPYC).", "pydefect, finite-size charge corrections, 9 runs: 2 to 3 s each on 4 vCPUs (AMD EPYC), summing to 26 s.", "Its runs, timed or not, include those on the perfect crystal, and any on an element, but not those behind its hull of competing phases."]}}